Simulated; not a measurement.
{"material": "amorphous Ti₇₃Ta₁₄Zn₁₃ oxide", "nominal_atomic_percent": {"O": 65.99, "Ta": 4.76, "Ti": 24.83, "Zn": 4.42}, "how_its_cells_were_made": "The learned potential PET-MAD-S 1.6 cooled 6 melts of about 99 atoms (starting temperature 2900 to 3400 K) at 63 to 76 K/ps, with its pressure corrected to DFT's, to 45% of their starting temperature, and then to 300 K in a few ps. VASP, in r²SCAN+rVV10 without spin, then relaxed each glass's atoms and volume at 0 K. Springs kept the hot anions from pairing. So fast a quench leaves more disorder than a real glass has, and the composition may really crystallise or unmix.", "cell": "Number 4 of 6. One cell's values scatter about the glass's.", "atoms_in_the_cell": {"O": 65, "Ta": 4, "Ti": 25, "Zn": 5}, "structure": {"method": "A learned potential's quench, last relaxed in r²SCAN+rVV10 by our DFT code.", "cubic_cell_side_angstrom": 10.302, "positions_angstrom": {"O": [[9.73, 6.49, 9.16], [2.63, 8.7, 9.47], [9.36, 1.28, 8.77], [7.74, 3.06, 2.08], [9.84, 7.29, 2.85], [3.43, 9.77, 2.38], [2.25, 4.98, 3.19], [6.63, 9.99, 1.73], [2.99, 4.57, 6.07], [8.16, 8.59, 10.03], [2.16, 3.98, 0.48], [7.29, 7.84, 4.72], [10.04, 9.08, 8.35], [0.77, 10.29, 2.52], [9.3, 0.38, 6.52], [4.88, 8.5, 6.01], [1.59, 0.7, 7.43], [6.87, 5.89, 7.88], [8.83, 1.0, 1.18], [3.98, 6.58, 7.68], [1.89, 6.06, 8.85], [0.44, 8.17, 0.58], [5.23, 7.29, 0.76], [3.72, 2.4, 9.0], [5.45, 5.5, 5.75], [6.98, 0.49, 9.6], [0.32, 2.78, 2.1], [1.95, 7.94, 3.21], [7.51, 7.64, 2.3], [7.55, 8.44, 7.38], [9.9, 8.12, 5.35], [1.4, 9.86, 5.02], [6.88, 3.16, 5.05], [4.48, 3.68, 3.93], [5.87, 2.53, 0.04], [6.96, 0.39, 4.8], [0.9, 3.38, 8.44], [2.74, 6.71, 0.94], [4.38, 5.13, 9.71], [8.89, 9.82, 3.47], [9.52, 3.66, 10.28], [5.21, 9.48, 3.88], [2.34, 1.92, 3.61], [4.36, 0.45, 7.47], [1.66, 0.8, 10.21], [5.4, 4.51, 1.69], [8.77, 3.17, 6.75], [3.57, 2.34, 1.61], [4.5, 0.22, 9.96], [7.02, 5.36, 3.44], [8.36, 5.54, 5.79], [1.54, 7.93, 7.2], [6.83, 0.76, 7.2], [4.65, 6.78, 3.31], [0.85, 2.78, 5.81], [4.12, 1.05, 5.02], [7.92, 5.68, 0.93], [0.19, 5.59, 1.13], [5.32, 8.12, 8.85], [0.58, 5.48, 6.27], [5.95, 3.18, 7.69], [5.78, 1.78, 2.7], [9.6, 4.76, 3.62], [2.99, 6.93, 5.23], [9.2, 2.08, 4.33]], "Ta": [[5.54, 1.5, 8.62], [6.74, 4.46, 6.58], [8.26, 9.9, 8.38], [9.9, 4.17, 5.4]], "Ti": [[5.35, 10.27, 5.83], [6.17, 3.56, 3.26], [0.91, 7.77, 9.07], [0.47, 9.26, 6.47], [6.96, 1.44, 1.18], [8.98, 7.37, 0.78], [3.89, 6.87, 9.66], [9.72, 1.15, 2.75], [8.31, 6.6, 3.99], [0.29, 8.84, 3.72], [8.06, 1.57, 5.63], [6.15, 6.15, 1.82], [2.11, 3.24, 2.39], [0.81, 4.69, 9.73], [7.08, 9.22, 3.42], [2.92, 0.29, 9.03], [4.12, 3.49, 0.11], [3.8, 8.17, 3.96], [0.22, 2.0, 7.51], [2.32, 6.15, 6.82], [3.81, 5.21, 4.64], [5.64, 7.33, 7.3], [9.05, 4.31, 1.61], [4.01, 1.04, 3.05], [1.54, 6.44, 2.16]], "Zn": [[2.26, 1.38, 5.54], [8.63, 6.74, 7.57], [5.86, 9.08, 0.21], [1.96, 9.5, 1.13], [0.02, 1.8, 0.08]]}}, "density": {"method": "The volume that VASP's r²SCAN+rVV10 gave after the learned potential's quench.", "known_error": "It was 4% from the measured density (root mean square) in 45 oxide glasses and dense films.", "g_per_cm3": 4.99}, "thermal_conductivity": {"method": "Calculated by the harmonic theory of Allen and Feldman, in r²SCAN+rVV10 without spin, by our plane-wave PAW DFT code. That relaxed the cell's atoms again at its volume, to 0.003 eV/Å, and found its force constants by perturbation theory, at 500 eV and Γ. They were interpolated to 4×4×4 wavevectors, with the long-ranged forces of the Born charges. A mode's diffusivity sums its couplings to the others by the heat flux, and we gave that sum's delta function a Gaussian's standard deviation of 1.2 meV, which is four spacings of the lower half of the modes. The modes have Bose–Einstein statistics, and the structure is frozen at every temperature. Anharmonicity, the long free paths of sound waves, any electrons' heat and a film's interfaces are left out.", "known_error": "It usually reads low, and it failed its check on films. For about 55 bulk oxide glasses at room temperature, it gave a median 0.8 of the measured value, and 0.65 to 1.1 for eight in ten. About a quarter of those were measured as diffusivities, which we multiplied by our own heat capacities. For 19 oxide and nitride films the median was 0.8 too, but that range was 0.5 to 1.6, and it predicted the changes between one laboratory's films no better than assuming none. In–Zn and In–Ga–Zn oxides read 0.45 to 0.75, and no oxide of Hf or Zr could be checked. Other temperatures are nearly unchecked, and the cold values can be much lower still, as Si₃N₄'s was at 100 K.", "at_300_k_w_per_m_k": 1.11, "along_x_y_and_z_at_300_k_w_per_m_k": [1.11, 1.12, 1.08], "by_temperature_w_per_m_k": {"100 K": 0.475, "150 K": 0.712, "200 K": 0.888, "250 K": 1.02, "300 K": 1.11, "400 K": 1.22, "500 K": 1.29, "600 K": 1.33}}, "dielectric_response": {"method": "Perturbation theory in r²SCAN+rVV10 by our DFT code, on a shifted 2×2×2 mesh, with the ions' part from the harmonic modes at Γ. One soft mode can dominate that part in a cell.", "known_error": "These weren't themselves checked against measurements. In 356 oxide cells both constants were a median 2% above those of a method in VASP, whose static constant erred by about 25% against measured oxides. That one was 1.6 to 1.8 times too high for five of nine films with much La or Zr, and only 0.4 to 0.6 of the four highest measured constants, those of Nb₂O₅, SrTa₂O₆, LaLuO₃ and a bismuth borate.", "electronic_dielectric_constant": 5.54, "static_dielectric_constant": 32.2, "mean_born_charges_e": {"O": -2.6, "Ta": 6.37, "Ti": 5.23, "Zn": 2.51}}, "run_times": ["r²SCAN+rVV10 relaxation, perturbation theory with a field and Allen–Feldman sums in our DFT code (99 atoms): 566 s on 16 vCPUs (AMD EPYC)."]}